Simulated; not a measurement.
{"formula": "C2H8CaN8O6", "space_group": "C2/c", "property": "band gap", "method": {"name": "HSE06, without phonons or spin–orbit coupling, but for the values that name the coupling", "program": "dft", "known_error": "In our tests on crystals other than halides to which it gave 4 to 6 eV, HSE06 missed 14 measured band gaps by 0.4 eV on average, nearly always too narrow, and 28 edges of absorption by as much, either way."}, "notes": ["Coordinates of k are in the reciprocal axes of the conventional cell."], "values": {"band_gap_eV": 4.57, "gap_type": "indirect", "valence_top_at": "Γ", "conduction_bottom_at": "zone-boundary point k = (0.5, 0.5, 0)", "least_direct_gap_eV": 4.67, "least_direct_gap_at": "Γ", "band_gap_with_spin_orbit_eV": 4.57}, "structure": {"cell": {"a": 11.479, "b": 5.586, "c": 15.054, "beta": 107.07}, "sites": [["Ca", "4e", 0, 0.0196, 0.25], ["C", "8f", 0.0341, 0.1049, 0.4969], ["O", "8f", 0.1031, 0.2273, 0.6576], ["O", "8f", 0.1457, 0.3192, 0.2546], ["O", "8f", 0.1635, 0.2062, 0.8481], ["N", "8f", 0.0515, 0.1987, 0.4202], ["N", "8f", 0.0921, 0.2461, 0.5697], ["N", "8f", 0.1186, 0.3937, 0.4471], ["N", "8f", 0.1437, 0.4264, 0.5366], ["H", "8f", 0.1294, 0.4671, 0.2189], ["H", "8f", 0.152, 0.3588, 0.8766], ["H", "8f", 0.2339, 0.1279, 0.8905], ["H", "8f", 0.2344, 0.3097, 0.2793]], "relaxed_in": "r²SCAN+rVV10", "starting_structure": "a calculated one from the Materials Cloud three-dimensional crystals database, as copied in the data set Massive Atomic Diversity"}, "ground_state": {"method": "r²SCAN+rVV10", "program": "dft", "energy_above_hull_meV_per_atom": 331, "band_gap_eV": 3.65, "magnetic_order": "none"}, "notes_on_the_results": {"notes": ["Spin–orbit coupling doesn't change the gap in r²SCAN on this structure, and so is taken not to change HSE06's."]}, "run_times": {"this_property": ["HSE06 single point with band energies (50 atoms, 15 k-points, bands at 5 k-points): 20 s on 16 vCPUs (AMD EPYC).", "r²SCAN single point, 2 runs (50 atoms): 7 s (24 k-points) and 25 s (120 k-points) on 16 vCPUs.", "r²SCAN single point with band energies, 2 runs (50 atoms, 24 k-points): 7 s (bands at 13 k-points) and 11 s (bands at 41 k-points) on 16 vCPUs.", "r²SCAN+SOC single point with band energies (50 atoms, 24 k-points, with a search for the band edges over many further k-points): 45 s on 16 vCPUs (AMD EPYC).", "Together these used 31 vCPU-minutes.", "Of these, the runs added for a study of the band edges with spin–orbit coupling (methods run: r²SCAN, r²SCAN+SOC) used 25 vCPU-minutes.", "A calculation may also rest on runs that weren't added for it."]}}